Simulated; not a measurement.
{"title": "A matched pair for the selective deposition of HfO₂: HfCl₄, with SiMe₂(nOct)(NMe₂) as the inhibitor, on Cu(111) and on HfO₂", "precursor": "HfCl₄ [hafnium tetrachloride]", "inhibitor": "SiMe₂(nOct)(NMe₂) [(dimethylamino)dimethyl(octyl)silane]", "co-reactant": "H₂O [water]", "series": ["Selective deposition: HfCl₄ [hafnium tetrachloride], after each inhibitor, on two surfaces. The first is bare Cu(111), and the second is amorphous HfO₂ with 6.7 OH per nm²"], "method": "Plane-wave PAW DFT, on periodic slabs. Learned potentials quenched any glass and proposed the poses and paths, and r²SCAN+rVV10 refined the lowest, so it gives the structures, bond lengths and charges. The other functionals' energies are single points on those structures, with hybrids only where the slab has a gap. A lower pose or path may exist, and only a few sorts of first reaction were searched. On a layer those were up to three sorts at what is left of the surface, and one attack on the inhibitor.", "known_errors": "Such calculations failed our test of whether they predict a measured selectivity. A kinetic rule, which we fixed beforehand, turned their energies into a call of growth on one surface, on the other, or with no selectivity. It was right for 22 of 50 published cases (44%), where always saying “no selectivity” is right for 25. Of the 25 selective cases it got 6 and had 3 backwards, and it called 9 of the other 25 selective. Where all the functionals agreed it was right for 19 of 38. On 24 further cases it got 11, as does that same guess. This tests the slabs, the energies and that rule together, and says nothing of any one energy's accuracy. The simpler comparisons of rates that are given here weren't tested themselves, and neither they nor the methods' agreement should be read as a forecast of whether or where a film grows. Each surface is one small, ideal patch, which is taken to stay as it is. A rate is that of the most reactive site that was found, however scarce, so a face with few such sites can seem as reactive as one with many. Steps, grain boundaries, dirt, later reactions, the precursor's decomposition in the gas and the growth of nuclei are left out, so a ratio of first steps' rates isn't a film's selectivity. This method's transition states missed our check against measurements: r²SCAN+rVV10 put 18 of 19, mostly of small molecules on silicon and metals, lower against the gas than experiments do, and was off by 0.38 eV on average (76% of their mean size, or 3.7 decades in a rate at 250 °C), and rev-vdW-DF2 by 0.30 eV (59%). A second check judged r²SCAN+rVV10's mean errors by pass marks that we fixed beforehand. Its measurements are mostly of small molecules, and its desorptions mostly of weakly bound ones, near 200 K. The 55 free-energy barriers to desorption from metals were 22% off, mostly too high, which passes, but is no better than guessing one value for all (rev-vdW-DF2 was 30% off, mostly too low, and misses). Without Au and Ag r²SCAN+rVV10's error is 32%, which would miss. The 31 on bare oxides and graphite were 18% off, which passes (rev-vdW-DF2 was 29% off, and misses). The 20 prefactors of desorption were 1.5 decades off, mostly too high, which only just passes, but is no better than guessing one value for all. The 16 free-energy barriers to a first reaction on metals were 26% off, mostly too low, which misses (rev-vdW-DF2 was 26% off, mostly too low, and misses). The 14 free-energy barriers to a layer's decomposition on metals were 51% off, mostly too high, which misses, and is no better than guessing one value for all (rev-vdW-DF2 was 50% off, and misses). The worst was four times too high, in a perfect layer that left its fragments no free site, and 3 more layers gave no value. The 10 chances that a precursor reacts at a collision were 4.2 decades off, too high in 8, which misses, and is no better than guessing one value for all (rev-vdW-DF2 was 4.0 decades off, too high in 8, and misses). About half of those references are our estimates from the dose that saturates a face, whereas the calculation is for its best site. The 12 chances that H₂ or CH₄ reacts at a collision with a metal were 1.6 decades off, too high in 12, which passes (rev-vdW-DF2 was 1.0 decades off, too high in 10, and passes). The 43 full layers' densities were 27% off, which misses. On metals the outcome was right for 42 of 43 molecules that react on heating, and 18 of 27 that leave whole, which misses. Another 5 of its slowest cases hadn't ended. No rate was checked for a precursor of Mo, Ru or Hf, on a native oxide, or for any precursor on a layer.", "definitions": "Energies are electronic ones, in eV, with no zero-point term. A binding energy, a top and a reaction energy count from the surface and the molecule apart, and are negative where they lie lower. A reaction's top is its highest saddle, or what stands in for one, and its products may lie higher still. Its barrier is that top above the whole molecule's bound state, as it's given. No barrier was searched between that state and the gas or a path's start, so the desorption barrier is taken as the binding's size. A reaction's values are those of the site where its path was followed, and its product may lie lower at another. A table of the fastest reaction's rates takes each method's own fastest at each temperature. But on a layer each reaction's way in from the gas was followed too, and gives the top where it's the harder step. A layer's loss counts from the intact layer, with any co-reactant apart. It's that of one of the better-held molecules, so a weaker one may go sooner, and the last ones later. A method that has no value for it is given r²SCAN+rVV10's in the fates. Those and the uptakes are a freshly dosed layer's, before any co-reactant. A star marks what is bound to the surface, and ·H a molecule or ligand that has taken up a hydrogen.", "rates": {"about": "Rates are by transition-state theory, from each named method's energies on r²SCAN+rVV10's structures, with a value for each temperature. The spread is the range of the methods' logarithms. rev-vdW-DF2 and optB88-vdW are close kin, so their agreement shows little. Gases are ideal, with their translation, rigid rotation, symmetry number and spin. Calculated vibrations are r²SCAN+rVV10's harmonic ones, of the whole molecule and of the surface's light atoms that it engages. A small imaginary one counts as real, and any under 50 cm⁻¹ is raised to that. Vibrations from the clean face are r²SCAN+rVV10's harmonic ones for the same sort of state without the inhibitor, so they leave out any entropy that crowding takes. Estimated vibrations come from a rule of ours, which turns a gas's rigid motions into soft vibrations and is fitted to calculated ones, so their prefactors are only typical ones. On 919 calculated states, most of them outside that fit, it misses the free energy's thermal part by 12% on average (about 13-fold in a rate at 280 °C), and by far more with bulky ligands, so it's shifted to match a like calculated state where there is one. Every site is taken to cover 0.2 nm², to match the calculated one, to ignore its neighbours and to trap each molecule that strikes it while it's empty. Desorption follows from that by detailed balance. “At once” marks a constant over kT/h, about 10¹³ s⁻¹, where this theory fails and no spread is given. A reaction's rate is how fast an unreacted site is converted for good, if that were its only reaction. A product can fall back until its by-product leaves, or until a further step uses it up, which is assumed to take a second. Only the time that a site spends unreacted is counted, so a rate can exceed that step's. A layer's group that leaves as a molecule counts as lost only once it's in the gas. An H atom that splits off an arriving molecule on a metal is assumed not to return. The rate includes the wait for a molecule, so it can't exceed the collisions, and methods that all reach that limit may still differ on the barrier. Tunnelling, other conformers and a weakly bound molecule's free gliding are left out, so the spread isn't the whole error. These are single steps on an ideal face, and not rates of growth.", "celsius": [150, 250, 350], "pressures_Pa": {"precursor": 10, "inhibitor": 100, "co-reactant": 100}}, "surfaces": {"Cu(111)": {"is": "bare Cu(111)", "work_function_eV": {"r²SCAN+rVV10": 4.93}}, "HfO₂": {"is": "amorphous HfO₂ with 6.7 OH per nm²", "note": "This is one patch of 1.2 nm² of one glass, whose sites differ from each other and from other patches'.", "slab's_band_edges_from_the_vacuum_eV": {"r²SCAN+rVV10": {"highest_filled": -5.69, "lowest_empty": -1.4}, "HSE06-D3(BJ)": {"highest_filled": -6.39, "lowest_empty": -1.07}}}}, "precursor_on_the_clean_surfaces": {"Cu(111)": {"cell": "0.88 nm², 64 atoms before the gas, 4×4 k-points and 510 eV", "whole_molecule": {"held_by": "4 bonds between its Hf and the face's Cu and 3 bonds between its Cl and the face's Cu", "shortest_distances_Å": {"its Hf to the face's Cu": 2.51, "its Cl to the face's Cu": 2.43}, "its_most_stretched_bond": "Hf–Cl, by 8%", "bader_charge_of_the_bound_molecule_e": -0.3, "binding_energy_eV": {"r²SCAN+rVV10": -1.24, "rev-vdW-DF2": -0.72, "optB88-vdW": -0.78, "spread": "0.52 eV (42%)"}, "vibrations": "calculated", "desorption": {"log10_prefactor_per_second_at_250_C": 16.5, "log10_rate_constant_per_second": {"r²SCAN+rVV10": [3.0, 5.6, 7.4], "rev-vdW-DF2": [9.2, 10.6, 11.6], "optB88-vdW": [8.5, 10.1, 11.1], "spread": [6.2, 5.0, 4.2]}}}, "fastest_reaction_by_r²SCAN+rVV10_at_250_C": {"equation": "HfCl₄ → HfCl₃* + Cl*", "doubts": ["Some of these results are doubtful; see the notes after them."], "sort": "scission of its Hf–Cl bond", "lengths_at_its_top_Å": {"Hf–Cl, parting": 2.95}, "bader_charge_of_the_gas's_atoms_at_its_end_e": -0.21, "reaction_energy_eV": {"r²SCAN+rVV10": -1.19, "rev-vdW-DF2": -0.71, "optB88-vdW": -0.77, "spread": "0.48 eV (40%)"}, "vibrations": "calculated", "log10_prefactor_per_second_at_250_C": 12.8, "notes_on_the_results": {"doubts": ["By r²SCAN+rVV10 at 250 °C its product mostly falls back, so its rate rests on the assumed further step, and would be higher if that is quicker, as when its parts move apart on the metal or one of them desorbs."]}}}, "HfO₂": {"cell": "1.19 nm², 105 atoms before the gas, 1×1 k-points and 540 eV", "whole_molecule": {"held_by": "2 bonds between its Hf and the face's O, 1 bond between its Cl and the face's Hf and 2 hydrogen bonds between its Cl and the face's H", "shortest_distances_Å": {"its Hf to the face's O": 2.13, "its Cl to the face's Hf": 2.75, "its Cl to the face's H": 2.24}, "its_most_stretched_bond": "Hf–Cl, by 9%", "bader_charge_of_the_bound_molecule_e": -0.12, "binding_energy_eV": {"r²SCAN+rVV10": -2.85, "rev-vdW-DF2": -2.36, "optB88-vdW": -2.59, "HSE06-D3(BJ)": -3.03, "ωB97M-V": -3.01, "spread": "0.67 eV (24%)"}, "vibrations": "calculated", "desorption": {"log10_prefactor_per_second_at_250_C": 17.6, "log10_rate_constant_per_second": {"r²SCAN+rVV10": [-15.0, -8.7, -4.5], "rev-vdW-DF2": [-9.2, -4.1, -0.6], "optB88-vdW": [-11.9, -6.3, -2.5], "HSE06-D3(BJ)": [-17.2, -10.5, -6.0], "ωB97M-V": [-16.9, -10.3, -5.9], "spread": [8.0, 6.4, 5.4]}}}, "fastest_reaction_by_r²SCAN+rVV10_at_250_C": {"equation": "O–H* + HfCl₄ → O–HfCl₃* + HCl", "sort": "exchange of its Cl with the face's O–H", "lengths_at_its_top_Å": {"O–H, parting": 1.39, "H–Cl, forming": 1.43, "Hf–O, forming": 1.88}, "reaction_energy_with_the_by_product_in_the_gas_eV": {"r²SCAN+rVV10": -1.53, "rev-vdW-DF2": -1.23, "optB88-vdW": -1.38, "HSE06-D3(BJ)": -1.68, "ωB97M-V": -1.65, "spread": "0.45 eV (29%)"}, "desorption_barrier_of_the_by_product_eV": {"r²SCAN+rVV10": 0.39, "rev-vdW-DF2": 0.37, "optB88-vdW": 0.41, "HSE06-D3(BJ)": 0.42, "ωB97M-V": 0.34, "spread": "0.08 eV (21%)"}, "vibrations": "calculated", "log10_prefactor_per_second_at_250_C": 12.5}, "other_reactions": [{"equation": "HfCl₄ → HfCl₃* + Cl*", "r²SCAN+rVV10": {"reaction_energy_eV": -2.65}, "notes_on_the_results": {"doubts": ["At 250 °C its product mostly falls back."]}}]}}, "inhibitor_on_the_clean_surfaces": {"Cu(111)": {"cell": "1.48 nm², 108 atoms before the gas, 3×3 k-points and 510 eV", "doubts": ["Some of these results are doubtful; see the notes after them."], "whole_molecule": {"held_by": "1 bond between its N and the face's Cu", "shortest_distances_Å": {"its N to the face's Cu": 2.31}, "its_most_stretched_bond": "Si–N, by 4%", "bader_charge_of_the_bound_molecule_e": -0.07, "binding_energy_eV": {"r²SCAN+rVV10": -1.82, "rev-vdW-DF2": -1.36, "optB88-vdW": -1.68, "spread": "0.46 eV (25%)"}, "vibrations": "calculated", "desorption": {"log10_prefactor_per_second_at_250_C": 20.7, "log10_rate_constant_per_second": {"r²SCAN+rVV10": [-1.0, 3.2, 6.0], "rev-vdW-DF2": [4.5, 7.6, 9.7], "optB88-vdW": [0.8, 4.6, 7.2], "spread": [5.5, 4.4, 3.7]}}}, "fastest_reaction_by_r²SCAN+rVV10_at_250_C": {"equation": "SiMe₂(nOct)(NMe₂) → C₁₂H₂₈NSi* + H*, by C–H scission", "doubts": ["Some of these results are doubtful; see the notes after them."], "sort": "scission of one of its C–H bonds", "lengths_at_its_top_Å": {"C–H, parting": 1.68}, "bader_charge_of_the_gas's_atoms_at_its_end_e": -0.69, "reaction_energy_eV": {"r²SCAN+rVV10": -1.59, "rev-vdW-DF2": -0.88, "optB88-vdW": -1.06, "spread": "0.71 eV (45%)"}, "vibrations": "calculated", "log10_prefactor_per_second_at_250_C": 12.1, "notes_on_the_results": {"doubts": ["By r²SCAN+rVV10 at 250 °C its H could return within a second, so its rate holds only if that H is carried off.", "On its path the molecule comes near its periodic image, so the values include that contact.", "Its reaction energy is that of a lower form of the product, to which no way was calculated."]}}, "other_reactions": [{"equation": "SiMe₂(nOct)(NMe₂) → SiMe₂(nOct)* + NMe₂*", "doubts": ["Some of these results are doubtful; see the notes after them."], "r²SCAN+rVV10": {"reaction_energy_eV": -1.25}, "notes_on_the_results": {"doubts": ["At 250 °C its product mostly falls back.", "On its path the molecule comes near its periodic image, so the values include that contact."]}}], "notes_on_the_results": {"doubts": ["The bound molecule comes within 2.6 Å of its periodic image, so its energy includes that contact."]}}, "HfO₂": {"cell": "2.39 nm², 210 atoms before the gas, 1×1 k-points and 540 eV", "doubts": ["Some of these results are doubtful; see the notes after them."], "whole_molecule": {"held_by": "1 hydrogen bond between its N and the face's H", "shortest_distances_Å": {"its N to the face's H": 1.68}, "bader_charge_of_the_bound_molecule_e": 0.05, "binding_energy_eV": {"r²SCAN+rVV10": -1.77, "rev-vdW-DF2": -1.54, "optB88-vdW": -2.05, "HSE06-D3(BJ)": -2.14, "ωB97M-V": -1.87, "spread": "0.60 eV (34%)"}, "vibrations": "calculated", "desorption": {"log10_prefactor_per_second_at_250_C": 20.3, "log10_rate_constant_per_second": {"r²SCAN+rVV10": [0.0, 3.9, 6.5], "rev-vdW-DF2": [2.6, 6.0, 8.3], "optB88-vdW": [-3.4, 1.1, 4.2], "HSE06-D3(BJ)": [-4.4, 0.3, 3.5], "ωB97M-V": [-1.3, 2.9, 5.7], "spread": [7.0, 5.7, 4.8]}}}, "fastest_reaction_by_r²SCAN+rVV10_at_250_C": {"equation": "O–H* + SiMe₂(nOct)(NMe₂) → O–SiMe₂(nOct)* + HNMe₂", "doubts": ["Its top is the highest structure on the lowest way through all that DFT's search calculated, and may be no true saddle.", "Some of these results are doubtful; see the notes after them."], "sort": "exchange of its NMe₂ with the face's O–H", "lengths_at_its_top_Å": {"O–H, parting": 2.19, "H–N, forming": 1.02, "Si–O, forming": 1.87}, "desorption_barrier_of_the_by_product_eV": {"r²SCAN+rVV10": 0.28, "rev-vdW-DF2": 0.24, "optB88-vdW": 0.32, "HSE06-D3(BJ)": 0.29, "ωB97M-V": 0.27, "spread": "0.08 eV (29%)"}, "vibrations": "calculated", "log10_prefactor_per_second_at_250_C": 10.9, "notes_on_the_results": {"doubts": ["An approximate top stands in for its transition state, so its rate is rough."]}}, "other_reactions": [{"equation": "SiMe₂(nOct)(NMe₂) → SiMe₂(nOct)* + NMe₂*", "r²SCAN+rVV10": {"reaction_energy_eV": -1.06}, "notes_on_the_results": {"doubts": ["At 250 °C its product mostly falls back."]}}], "notes_on_the_results": {"doubts": ["The face has rearranged under the bound molecule, in that 1 of its Hf–O bonds parted. The binding includes that, and no barrier to it was searched for."]}}}, "inhibitor_layers": {"Cu(111)": {"form": "a layer of SiC₁₂H₂₈N from SiMe₂(nOct)(NMe₂), held by C–Cu and N–Cu bonds (SiMe₂(nOct)(NMe₂) → SiC₁₂H₂₈N* + ½ H₂)", "molecules_in_the_cell": 2, "molecules_per_nm2": 1.3, "height_Å": 7.3, "bonds_to_the_face": {"C–Cu": {"for_each_molecule": 2.5, "mean_Å": 2.23}, "N–Cu": {"for_each_molecule": 1.0, "mean_Å": 2.25}}, "share_of_the_face_hidden_from_above": 0.96, "widest_opening_from_above_Å": 1.1, "widest_opening_with_one_missing_Å": 6.5, "energy_of_adding_the_first_eV": {"rev-vdW-DF2": -0.66, "optB88-vdW": -0.91}, "loss_by_heat": {"equation": "C₁₂H₂₈NSi* → CH₂* + C₁₁H₂₆NSi*", "doubts": ["Only the scission of one of each molecule's Si–C bonds was searched. Its other bonds may part far sooner.", "Some of these results are doubtful; see the notes after them."], "reaction_energy_eV": {"rev-vdW-DF2": 1.42, "optB88-vdW": 1.6}, "vibrations": "estimated", "log10_rate_of_crossing_its_top_per_molecule_per_second": {"rev-vdW-DF2": [-4.0, -0.7, 1.6], "optB88-vdW": [-6.1, -2.3, 0.2]}, "notes_on_the_results": {"doubts": ["Its energy rises all the way to its products, with no transition state. By r²SCAN+rVV10 at 250 °C its product mostly falls back, so its rate of crossing is an upper limit on its decomposing by this path.", "In C₁₂H₂₈NSi* → CH₂* + C₁₁H₂₆NSi* nothing was followed to the gas. Its products lie where the path ended, which may be far above their lowest places. So the molecule may decompose nearly as fast as it crosses that top."]}}, "loss_by_H₂O": {"equation": "C₁₂H₂₈NSi* + H₂O → SiMe₂(nOct)(NMe₂) + OH*", "doubts": ["Some of these results are doubtful; see the notes after them."], "reaction_energy_with_the_by_product_in_the_gas_eV": {"r²SCAN+rVV10": 1.01, "rev-vdW-DF2": 0.84, "optB88-vdW": 1.15, "spread": "0.31 eV (31%)"}, "the_same_with_the_product_settled_to_a_lower_form_which_the_rates_do_not_use_eV": {"r²SCAN+rVV10": 0.88, "rev-vdW-DF2": 0.71, "optB88-vdW": 1.01, "spread": "0.30 eV (34%)"}, "vibrations": "calculated", "log10_rate_per_molecule_per_second": {"r²SCAN+rVV10": [-4.6, -3.3, -2.4], "rev-vdW-DF2": [-5.4, -4.0, -2.9], "optB88-vdW": [-4.5, -3.2, -2.3], "spread": [0.9, 0.8, 0.6]}, "notes_on_the_results": {"doubts": ["On its path the molecule comes near its periodic image, so the values include that contact."]}}}, "HfO₂": {"height_Å": 8.9, "bonds_to_the_face": {"Si–O": {"for_each_molecule": 1.0, "mean_Å": 1.66}}, "share_of_the_face_hidden_from_above": 0.96, "widest_opening_from_above_Å": 1.6, "widest_opening_with_one_missing_Å": 1.9, "face's_protons_left_in_the_cell": {"O–H": 5}, "energy_of_adding_the_first_eV": {"r²SCAN+rVV10": -1.78, "rev-vdW-DF2": -1.55, "optB88-vdW": -1.95, "HSE06-D3(BJ)": -2.04, "ωB97M-V": -1.89, "spread": "0.49 eV (28%)"}, "loss_by_heat": {"equation": "C₁₀H₂₃OSi* + H* → C₁₀H₂₄OSi", "doubts": ["Some of these results are doubtful; see the notes after them."], "reaction_energy_with_the_by_product_in_the_gas_eV": {"r²SCAN+rVV10": 1.83, "rev-vdW-DF2": 1.63, "optB88-vdW": 1.97, "HSE06-D3(BJ)": 1.77, "ωB97M-V": 1.92, "spread": "0.34 eV (19%)"}, "vibrations": "calculated", "log10_rate_per_molecule_per_second": {"r²SCAN+rVV10": [0.0], "rev-vdW-DF2": [1.1, 3.4, 5.0], "optB88-vdW": [-1.3, 2.8, 4.7], "HSE06-D3(BJ)": [0.0, 4.2], "ωB97M-V": [-1.1, 1.8, 3.6]}, "notes_on_the_results": {"doubts": ["The layer is crowded, in that its weakest molecule gains 0.8 eV less than a lone one in r²SCAN+rVV10. Any one molecule's loss can relieve that, so a fast loss may only thin the layer."]}}, "loss_by_H₂O": {"equation": "C₁₀H₂₃OSi* + H₂O → C₁₀H₂₄OSi + OH*", "doubts": ["Some of these results are doubtful; see the notes after them."], "reaction_energy_with_the_by_product_in_the_gas_eV": {"rev-vdW-DF2": 0.91, "optB88-vdW": 1.35, "HSE06-D3(BJ)": 1.11, "ωB97M-V": 1.17}, "vibrations": "calculated", "log10_rate_per_molecule_per_second": {"rev-vdW-DF2": [-4.1, -3.1, -2.4], "optB88-vdW": [-5.7], "HSE06-D3(BJ)": [-4.8, -3.6, -2.8], "ωB97M-V": [-4.7, -3.5, -2.7]}, "notes_on_the_results": {"doubts": ["A stretch of its way has no located saddle, and a higher one may lie there.", "The layer is crowded, in that its weakest molecule gains 0.8 eV less than a lone one in r²SCAN+rVV10. Any one molecule's loss can relieve that, so a fast loss may only thin the layer."]}}}}, "precursor_on_a_full_layer": {"Cu(111)": {"note": "These take the layer as given, though r²SCAN+rVV10 doesn't show it to stay at 350 °C.", "cell": "1.48 nm², with 192 atoms in the slab and its layer, 2×2 k-points and a cutoff of 510 eV", "whole_molecule": {"held_by": "no bond or hydrogen bond, going by distances", "shortest_distances_Å": {"its Hf to an inhibitor's H": 3.23}, "height_of_its_Hf_above_the_undisturbed_layer's_highest_heavy_atom_Å": 1.2, "bader_charge_of_the_bound_molecule_e": 0.0, "binding_energy_eV": {"r²SCAN+rVV10": -0.43, "rev-vdW-DF2": -0.38, "optB88-vdW": -0.55, "spread": "0.17 eV (40%)"}, "vibrations": "estimated", "desorption": {"log10_rate_constant_per_second": {"r²SCAN+rVV10": [12.6, "at once", "at once"], "rev-vdW-DF2": ["at once", "at once", "at once"], "optB88-vdW": [11.2, 12.2, 12.9]}}}, "other_reactions": [{"equation": "[C₁₂H₂₈NSi]* + HfCl₄ → Cl* + [C₁₂H₂₈NSi]HfCl₃*, where the inhibitor's group is in square brackets", "notes_on_the_results": {"doubts": ["At 250 °C its product mostly falls back."]}}]}, "HfO₂": {"note": "These take the layer as given, though r²SCAN+rVV10 doesn't show it to stay at 150 or 250 or 350 °C.", "cell": "1.19 nm², with 204 atoms in the slab and its layer, 1×1 k-points and a cutoff of 540 eV", "whole_molecule": {"held_by": "no bond or hydrogen bond, going by distances", "shortest_distances_Å": {"its Cl to an inhibitor's H": 2.9}, "height_of_its_Hf_above_the_undisturbed_layer's_highest_heavy_atom_Å": -3.8, "bader_charge_of_the_bound_molecule_e": 0.0, "binding_energy_eV": {"r²SCAN+rVV10": -0.59, "rev-vdW-DF2": -0.56, "optB88-vdW": -0.79, "HSE06-D3(BJ)": -0.72, "ωB97M-V": -0.65, "spread": "0.23 eV (39%)"}, "vibrations": "estimated", "desorption": {"log10_prefactor_per_second_at_250_C": 16.5, "log10_rate_constant_per_second": {"r²SCAN+rVV10": [10.8, 11.9, 12.6], "rev-vdW-DF2": [11.1, 12.2, 12.9], "optB88-vdW": [8.3, 9.9, 11.0], "HSE06-D3(BJ)": [9.3, 10.7, 11.6], "ωB97M-V": [10.1, 11.3, 12.1], "spread": [2.8, 2.3, 1.9]}}}, "other_reactions": [{"equation": "O–[C₁₀H₂₃Si]* + HfCl₄ → O–HfCl₃* + [C₁₀H₂₃Si]Cl, where the inhibitor's group is in square brackets", "doubts": ["Some of these results are doubtful; see the notes after them."], "r²SCAN+rVV10": {"reaction_energy_with_the_by_product_in_the_gas_eV": 0.05}, "notes_on_the_results": {"doubts": ["Its saddle wasn't followed down to the reactants and the products.", "Other bonds changed too, or an inhibitor was pushed up, and the energies include that."]}}]}}, "precursor_on_a_layer_with_one_molecule_missing": {"Cu(111)": {"note": "These take the layer as given, though r²SCAN+rVV10 doesn't show it to stay at 350 °C.", "cell": "1.48 nm², with 150 atoms in the slab and its layer, 2×2 k-points and a cutoff of 510 eV", "not_searched": ["No further reaction was searched, since in the learned potential the precursor reacts freely with the face itself."], "whole_molecule": {"held_by": "bonding of its Hf to the face's Cu and bonding of its Cl to the face's Cu", "shortest_distances_Å": {"its Cl to the face's Cu": 2.41, "its Hf to the face's Cu": 2.69}, "height_of_its_Hf_above_the_undisturbed_layer's_highest_heavy_atom_Å": -2.3, "bader_charge_of_the_bound_molecule_e": -0.33, "binding_energy_eV": {"r²SCAN+rVV10": -1.62, "optB88-vdW": -1.36}, "vibrations": "estimated", "desorption": {"log10_prefactor_per_second_at_250_C": 16.8, "log10_rate_constant_per_second": {"r²SCAN+rVV10": [-1.7, 1.9, 4.3], "rev-vdW-DF2": [3.5, 6.0, 7.8], "optB88-vdW": [1.4, 4.3, 6.3], "spread": [5.2, 4.1, 3.5]}}}, "fastest_reaction_by_r²SCAN+rVV10_at_250_C": {"equation": "HfCl₄ → HfCl₃* + Cl*", "doubts": ["Some of these results are doubtful; see the notes after them."], "sort": "scission of its Hf–Cl bond", "lengths_at_its_top_Å": {"Hf–Cl, parting": 3.22}, "reaction_energy_eV": {"r²SCAN+rVV10": -1.42, "rev-vdW-DF2": -0.99, "optB88-vdW": -1.14, "spread": "0.43 eV (30%)"}, "vibrations": "from the clean face and estimated", "log10_prefactor_per_second_at_250_C": 13.1, "notes_on_the_results": {"doubts": ["By r²SCAN+rVV10 at 250 °C its product mostly falls back, so its rate rests on the assumed further step, and would be higher if that is quicker, as when its parts move apart on the metal or one of them desorbs."]}}}, "HfO₂": {"note": "These take the layer as given, though r²SCAN+rVV10 doesn't show it to stay at 150 or 250 or 350 °C.", "cell": "1.19 nm², with 171 atoms in the slab and its layer, 1×1 k-points and a cutoff of 540 eV", "not_searched": ["The products of scission of its Hf–Cl bond were only the bound precursor, with a bridging ligand."], "whole_molecule": {"held_by": "bonding of its Hf to the face's O, bonding of its Cl to the face's Hf and hydrogen bonding of its Cl to the face's H", "shortest_distances_Å": {"its Cl to the face's Hf": 2.65, "its Hf to the face's O": 2.12}, "height_of_its_Hf_above_the_undisturbed_layer's_highest_heavy_atom_Å": -5.4, "bader_charge_of_the_bound_molecule_e": -0.12, "binding_energy_eV": {"r²SCAN+rVV10": -2.3, "rev-vdW-DF2": -1.92, "optB88-vdW": -2.22, "HSE06-D3(BJ)": -2.45, "ωB97M-V": -2.51, "spread": "0.59 eV (26%)"}, "vibrations": "estimated", "desorption": {"log10_prefactor_per_second_at_250_C": 18.2, "log10_rate_constant_per_second": {"r²SCAN+rVV10": [-9.0, -3.8, -0.3], "rev-vdW-DF2": [-4.5, -0.1, 2.8], "optB88-vdW": [-8.0, -3.0, 0.4], "HSE06-D3(BJ)": [-10.8, -5.3, -1.5], "ωB97M-V": [-11.5, -5.8, -2.0], "spread": [7.0, 5.7, 4.8]}}}, "other_reactions": [{"equation": "O–[C₁₀H₂₃Si]* + HfCl₄ → O–HfCl₃* + [C₁₀H₂₃Si]Cl, where the inhibitor's group is in square brackets", "doubts": ["Some of these results are doubtful; see the notes after them."], "r²SCAN+rVV10": {"reaction_energy_with_the_by_product_in_the_gas_eV": 0.05}, "notes_on_the_results": {"doubts": ["Its saddle wasn't followed down to the reactants and the products.", "The search met a form of the layer that lies 0.29 eV below the one that it was given, and its energies count from that.", "Other bonds changed too, or an inhibitor was pushed up, and the energies include that."]}}], "notes_on_the_results": {"doubts": ["The search met a form of the layer that lies 0.29 eV below the one that it was given, and its energies count from that."]}}}, "comparison": {"about": "These are calculated steps on ideal slabs, and no forecast of whether or where a film grows, even where the methods agree. A rule that we built on such steps called 22 of 50 published cases of selective deposition rightly (44%), where always saying “no selectivity” gets 25. What follows comes from the same states as the rates above. The precursor's uptake is how often an empty site gains it for at least a second. Where the bound molecule stays that long, every collision is assumed to count, less any that a calculated saddle before that state turns back. Otherwise it's the collisions times the chance of its likeliest reaction that leaves its central atom there. It has a range where a product can fall back or carry that atom off, or where the whole molecule, if it ignored its neighbours, would fill most sites but leaves within a second, as the further step that uses that state up takes a second or no time. Where r²SCAN+rVV10 has a by-product leave within that second, its calculated exit is the further step, and gives no range. By our own criterion the inhibitor stays where a lone molecule takes the layer's form within 100 s at 100 Pa, and then can't return to the gas within a second. A form that loses an H to a metal, or an acidic one to a bare metallic nitride's N or a metal's adsorbed O (whose hop to the metal is assumed), stays instead unless it's over 0.2 eV uphill in free energy, with that H adsorbed or gone as H₂ at 0.1 Pa, and always where we lack the H's energy. The layer is then taken to be complete, unless heat removes one of its molecules, or takes one over the top of a scission on a metal (other than a β hydrogen's), within a second, which may only thin it, and the precursor then has no rate. Nor has it where a form that wouldn't last crosses such a top, or loses one of two fragments other than H, sooner than it returns to the gas. Otherwise, where no form stays the surface is taken to be clean, though a few molecules may still break there, and where only another form does, whose layer wasn't calculated, the precursor has no rate. A layer is full by our own cut-off on what a further molecule gains, and a missing molecule's site is as it was before the inhibitor came. Further bonds, cross-links and reactions of a molecule's leftover ligands are left out, and only a few sorts of loss were searched. A form that has given off a by-product is assumed not to return, though on a hydroxylated oxide it might, by taking a neighbouring OH's proton.", "the_inhibitor's_fate": {"Cu(111)": {"note": "These leave out a possible way of decomposing, which wasn't searched.", "rev-vdW-DF2": ["stays only if its by-product can't return", "doesn't stay", "doesn't stay"], "optB88-vdW": ["reacts too slowly to stay", "stays only if its by-product can't return", "doesn't stay"]}, "HfO₂": {"r²SCAN+rVV10": ["stays in another form", "thins or decomposes", "thins or decomposes"], "rev-vdW-DF2": ["reacts too slowly to stay", "thins or decomposes", "thins or decomposes"], "optB88-vdW": ["stays in another form", "thins or decomposes", "thins or decomposes"], "HSE06-D3(BJ)": ["stays in another form", "thins or decomposes", "thins or decomposes"], "ωB97M-V": ["stays in another form", "thins or decomposes", "thins or decomposes"]}}, "log10_of_the_precursor's_uptake_on_Cu(111)_over_that_on_HfO₂": {"without the inhibitor": {"r²SCAN+rVV10": ["-3.0 to 0.0", "-5.5 to 0.0", "-7.2 to 0.0"], "rev-vdW-DF2": ["-8.8 to 0.0", "-10.2 to 0.0", "-11.1 to -0.1"], "optB88-vdW": ["-8.1 to 0.0", "-9.6 to 0.0", "-10.6 to 0.0"], "spread": [5.8, 4.7, 3.9]}}, "at_250_C": {"without the inhibitor": "By r²SCAN+rVV10, on Cu(111) the precursor is taken up by reacting (HfCl₄ → HfCl₃* + Cl*), at about 10^-1 s⁻¹, or at about 10^4 s⁻¹ if that product, which can fall back, is used up at once. On HfO₂ the precursor binds by 2.8 eV and stays, and is assumed to be taken up at every collision, which is an upper limit, as any barrier on its way in is left out. Its calculated uptake is left undecided between the two by all 3 methods."}}, "run_times": {"about": "Measured hours of all the calculations that this pair draws on, most of which other records share. A card is a GPU.", "programs": ["dft", "dft", "PET-MAD-S 1.6.0", "dft-python", "simple-dftd3 1.7"], "r²SCAN+rVV10": {"core_hours": 3887.59}, "rev-vdW-DF2": {"core_hours": 318.95}, "optB88-vdW": {"core_hours": 276.54}, "HSE06-D3(BJ)": {"core_hours": 415.92, "card_hours": 0.06}, "ωB97M-V": {"core_hours": 1452.75, "card_hours": 0.17}, "searches, and other runs": {"core_hours": 1302.81, "card_hours": 0.38}}}